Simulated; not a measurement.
{"formula": "Cu2InAlSe3S", "space_group": "P1", "property": "large polarons", "method": {"name": "r²SCAN, by Fröhlich's model and Feynman's solution of it, from the band masses, the Born charges and the vibrations at Γ", "program": "dft", "known_error": "In our tests on six simple semiconductors and halides, the electrons' coupling lay within 20% of the value that follows from measurements in five (listed by Devreese, arXiv:cond-mat/0004497) and was half of it in CuCl (whose measured phonon we took from memory), and holes, edges of d or f bands and compounds of Pb, Bi or Po weren't tested."}, "notes": ["Spin–orbit coupling is left out. Where an edge is made of the levels of In or Se, other than s levels, it can change that carrier's mass severalfold, and the other values change with the mass.", "Masses are in electron masses, at the polar phonons' energy from each band edge, and α is the Fröhlich coupling. The model leaves out short-range forces, which can trap a carrier whatever its α.", "The remaining notes are on the crystal's structure and ground state.", "r²SCAN puts Cu's and Ag's filled d levels too high, so such a compound's gap is typically 0.6 to 1.1 eV too narrow, and can close."], "caution": "Some of these results are doubtful; see the notes after them.", "values": {"electron_frohlich_coupling": 0.227, "electron_polaron_binding_meV": 7.0, "electron_polaron_mass_m_e": 0.14, "hole_frohlich_coupling": 0.615, "hole_polaron_binding_meV": 19, "hole_polaron_mass_m_e": 0.94, "mean_longitudinal_polar_phonon_meV": 31}, "structure": {"cell": {"a": 5.62, "b": 5.626, "c": 6.855, "alpha": 113.94, "beta": 113.94, "gamma": 90.16}, "sites": [["Cu", "1a", 0, 0, 0], ["Cu", "1a", 0.2374, 0.7029, 0.472], ["In", "1a", 0.7251, 0.2295, 0.4848], ["Al", "1a", 0.4758, 0.473, 0.9921], ["Se", "1a", 0.1289, 0.624, 0.7517], ["Se", "1a", 0.5946, 0.0918, 0.7514], ["Se", "1a", 0.8626, 0.8275, 0.2236], ["S", "1a", 0.3441, 0.3604, 0.2231]], "relaxed_in": "r²SCAN", "starting_structure": "a calculated one from the Open Quantum Materials Database"}, "ground_state": {"method": "r²SCAN", "program": "dft", "energy_above_hull_meV_per_atom": 24, "magnetic_order": "none"}, "notes_on_the_results": {"notes": ["ε∞ is 8.07 and ε₀ is 10.6, and 1/ε∞ − 1/ε₀, as a mean over directions, is 0.0293. The longitudinal polar modes that screen most lie between 18 and 51 meV.", "Electrons, at Γ: the conductivity mass is 0.13, and α uses ⟨√m⟩² = 0.13. Summed over the polar modes, α is 0.23, and with a mean phonon of 31 meV the length √(ħ/2mω) is 30.8 Å. The polaron is bound by 7.0 meV, and its mass is 0.14.", "Holes, at Γ: the conductivity mass is 0.80, and α uses ⟨√m⟩² = 0.96. Summed over the polar modes, α is 0.61, and with a mean phonon of 31 meV the length √(ħ/2mω) is 11.3 Å. The polaron is bound by 19.3 meV, and its mass is 0.94. With the band's anisotropy, the coupling adds to the polaron's mass, to first order, as α = 0.90 would in a round band. By direction and band, the masses run from about 0.18 to 4.9 or more, so one mass stands for them only roughly.", "Each band within 0.12 eV of an edge is calculated out to 0.4 Å⁻¹ from it, and interpolated smoothly between the calculated directions. The conductivity mass is from the carriers' mean squared speed in those bands, by Boltzmann's weights. Their kT is set to two fifths of the phonons' energy, so that a parabolic band's current would be carried at that energy.", "For the coupling and the range of masses, a band is taken as a parabola in each direction, which understates α and the polaron's mass where it flattens further out. Where it doesn't reach the phonons' energy, the parabola is fitted where it comes nearest to that, and is rough. In the coupling, a split-off band counts by its Boltzmann factor at 300 K, or is left out if it's over 0.04 eV away and flat in some direction. A polaron's mass is the conductivity mass times the factor that Feynman's whole solution gives for the ellipsoid that best fits its band.", "With so narrow a calculated gap, ε∞ and a light band's mass can be far off, and the polarons' values with them."]}, "run_times": {"this_property": ["r²SCAN DFPT Γ-point phonons, permittivity and Born charges with their ground state (8 atoms, 150 k-points, further k-points of its own for the field's response): 2.6 min on 16 vCPUs (AMD EPYC).", "r²SCAN single point with band energies (8 atoms, 150 k-points, bands at 189 k-points): 13 s on 16 vCPUs (AMD EPYC).", "r²SCAN single point with band energies (8 atoms, 150 k-points, bands at 190 k-points): 2.9 min on 4 vCPUs (Intel Xeon).", "Together these used 57 vCPU-minutes."]}}